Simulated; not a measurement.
{"formula": "Rb2ErPuTe4", "space_group": "P2/m", "property": "band gap", "method": {"name": "HSE06, without phonons or spin–orbit coupling", "program": "Our DFT code (and our DFT code for the ground state's spin–orbit coupling)", "known_error": "We have no test on such magnets, and in our tests on four magnetic dioxides of actinides HSE06 missed the measured gap by 0.3 eV on average."}, "notes": ["Whether the gap is direct is judged in the zone of the magnetic cell, which is twice as large as the crystal's primitive cell and folds its bands.", "Real 4f levels can lie within the gap, and absorb light below it.", "HSE06 with spin–orbit coupling isn't set up here for magnets.", "Spin–orbit coupling, which is left out, splits a partly filled f shell, and may change this gap markedly.", "The remaining notes are on the crystal's structure and ground state.", "Er is calculated as trivalent, with its 4f electrons held in the core, so their moment and levels are left out. Its PAW file is pslibrary's, regenerated with an added f projector that was set by agreement with VASP.", "A partly filled 5f shell has several states in r²SCAN, and a calculation can end in one that is up to 0.1 eV per atom above the lowest, with another gap and another ranking of the magnetic orders.", "r²SCAN+rVV10 can choose the wrong magnetic order, or give one to a crystal that really has none."], "caution": "The crystal's structure or ground state is in some doubt; see the notes after the results.", "values": {"band_gap_eV": 1.96, "gap_type": "indirect, but nearly direct", "least_direct_gap_eV": 1.97, "band_gap_with_spin_orbit_eV": null}, "structure": {"cell": {"a": 7.881, "b": 4.511, "c": 8.791, "beta": 107.22}, "sites": [["Rb", "1a", 0, 0, 0], ["Rb", "1e", 0.5, 0.5, 0], ["Er", "1f", 0, 0.5, 0.5], ["Pu", "1g", 0.5, 0, 0.5], ["Te", "2m", 0.2262, 0, 0.7005], ["Te", "2n", 0.2577, 0.5, 0.2971]], "relaxed_in": "r²SCAN+rVV10", "starting_structure": "a calculated one from the Alexandria database"}, "ground_state": {"method": "r²SCAN+rVV10", "program": "Our DFT code, and our DFT code for spin–orbit coupling", "energy_above_hull_meV_per_atom": 1, "band_gap_eV": 0.8, "band_gap_with_spin_orbit_eV": 0.76, "magnetic_order_without_4f_moments": "antiferromagnetic"}, "notes_on_the_results": {"notes": ["The remaining notes are on the crystal's structure and ground state.", "The ground state's moments on plutonium are the spins alone, without the orbital moments that spin–orbit coupling brings. The real moments on plutonium, and their order, may be quite different, or they may vanish.", "The earlier builds can't add it with PAW files that hold 4f electrons in the core. The runs started from the ground state's moments, but not from its filling of the f orbitals, and may have ended in another. The two runs' gaps are 0.76 eV with the coupling and 0.80 eV without it, and the gap that is given adds that change to the ground state's own. The run with the coupling was started afresh, and also from the state without it. They ended up to 0.2 meV per atom apart, and the lowest is given, though there may be lower states. The spins' common axis was held where it started, and another may be lower in energy."]}, "run_times": {"this_property": ["Our DFT code, HSE06 single point with band energies (16 atoms, 16 k-points, bands at 4 k-points, spin-polarised): 19 min on 16 vCPUs (Intel Xeon).", "Our DFT code, HSE06 single point with band energies (16 atoms, 16 k-points, bands at 4 k-points, spin-polarised): 10 min on 32 vCPUs (Intel Xeon).", "Our DFT code, PBEsol+U single point, 2 runs (16 atoms, 6 k-points, spin-polarised): 11 to 31 s each on 4 vCPUs (AMD EPYC).", "Our DFT code, PBEsol+U search for the lowest filling of the orbitals (16 atoms, 6 k-points, spin-polarised, light settings): 2.0 min on 4 vCPUs (AMD EPYC).", "Together these used 11 vCPU-hours."]}}